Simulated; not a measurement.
{"material": "amorphous Al₅₄Sc₂₈La₁₈ oxide", "family": "amorphous high-κ oxides", "design": {"base": "Al", "second": "Sc", "second_percent": 28, "third": "La", "third_percent": 18, "fourth": null, "fourth_percent": 0, "nitrogen": 0}, "nominal_atomic_percent": {"Al": 21.6, "La": 7.2, "O": 60.0, "Sc": 11.2}, "method": "One cell of this glass, which learned potentials quenched from the melt and DFT then relaxed. One cell's values scatter about the glass's. Springs kept the hot anions from pairing. So fast a quench leaves more disorder than a real glass has, and the composition may really crystallise or unmix. VASP then calculated the cells in r²SCAN+rVV10 at one k-point, without spin. A cell counts as relaxed if no force is over 0.15 eV/Å. A learned potential proposes how the ions follow a strain or a field, and directions in which it slides are pinned. That can leave one cell's modulus a fifth too high. The moduli are Voigt's averages, an upper bound. Neighbours are counted within 1.32 times the cation's usual distance to its three nearest anions, and their means are over the cations. The mean bond length averages each kind of bond's median. The formation energy is from the elements' crystals and molecules, whose runs had their own cutoff and k-meshes, with no correction. The electrons' responses are plain r²SCAN's. The spectrum is of independent electrons on a finer mesh, with the empty bands raised by HSE06's shift. Tauc's line is fitted where α is 30,000 to 200,000 per cm, and no gap is given where it ends well below the cells' lowest transitions. The index is at 633 nm, from ε∞ in a finite field, with that spectrum's dispersion.", "check_against_measurements": {"summary": "Against measurements on dense films and bulk glasses of oxides and oxynitrides, this method's mean error, and its root-mean-square error in a change, were: density 1% low and 5% (45 cases); Young's modulus 18% low and 21% (29 cases); index 1% high and 3% (34 cases); dielectric constant κ 3% low and 37% (76 cases); Tauc gap 13% low and 23% (31 cases, and 1 with no value). Over amorphous materials of all sorts, they were 1% high and 2% for 50 bond lengths, and 1% high and 13% for 53 coordination numbers. No formation energy or thermal conductivity was compared.", "properties": {"density": {"bar": "met", "least_change_taken_as_resolved": "12%"}, "Young's modulus": {"bar": "missed, with an error in a change of 21% (23% among films), against a bar of 11% and 64% for predicting no change", "least_change_taken_as_resolved": "26%"}, "refractive index": {"bar": "missed, with an error in a change of 4.1% among films, against a bar of 3.5% and 19% for predicting no change", "least_change_taken_as_resolved": "7%"}, "dielectric constant κ": {"bar": "missed, with an error in a change of 37% (45% among films), against a bar of 15% and 90% for predicting no change", "least_change_taken_as_resolved": "57%"}, "Tauc gap": {"bar": "missed, with an error in a change of 23%, against a bar of 9% and 39% for predicting no change", "least_change_taken_as_resolved": "26%"}, "mean bond length": {"bar": "missed, with an error in a change of 2.7% among films, against a bar of 2% and 22% for predicting no change", "least_change_taken_as_resolved": "4%"}, "mean coordination number": {"bar": "missed, with an error in a change of 13% (15% among films), against a bar of 10% and 69% for predicting no change", "least_change_taken_as_resolved": "17%"}}}, "atoms_in_the_cell": {"Al": 22, "La": 7, "O": 60, "Sc": 11}, "density_g_per_cm3": 3.937, "youngs_modulus_gpa": 110.592, "mean_coordination": 5.125, "mean_bond_length_angstrom": 2.036, "formation_energy_ev_per_atom": -3.481, "bulk_modulus_gpa": 113.449, "shear_modulus_gpa": 41.342, "failures": [], "structure_from_the_learned_potential": {"cubic_cell_side_angstrom": 10.843, "positions_angstrom": {"Al": [[3.36, 0.698, 1.656], [8.47, 10.821, 2.035], [0.727, 10.078, 2.233], [2.041, 7.346, 3.542], [0.036, 7.104, 8.897], [4.776, 7.475, 4.291], [8.845, 4.115, 5.038], [5.803, 9.131, 1.687], [2.328, 2.945, 3.441], [5.922, 2.169, 2.417], [0.113, 4.767, 2.715], [8.508, 2.809, 2.551], [1.204, 5.034, 10.792], [3.375, 5.399, 2.002], [0.878, 9.815, 8.334], [0.593, 9.219, 5.262], [8.942, 9.582, 7.225], [6.659, 6.365, 6.122], [1.836, 2.133, 9.357], [3.572, 0.481, 8.14], [5.82, 9.327, 7.092], [1.759, 1.898, 6.328]], "La": [[7.876, 8.358, 10.072], [3.071, 7.525, 7.238], [9.788, 1.829, 8.014], [6.703, 5.883, 2.168], [3.917, 10.618, 4.63], [3.127, 8.19, 0.132], [4.719, 3.857, 5.265]], "O": [[10.237, 4.765, 5.916], [8.543, 2.4, 4.583], [9.807, 1.257, 2.551], [6.095, 2.503, 6.753], [6.438, 6.029, 7.886], [0.171, 1.887, 9.961], [5.497, 4.02, 9.338], [7.317, 9.784, 1.102], [2.877, 1.301, 3.241], [9.956, 7.57, 10.447], [1.427, 2.927, 7.763], [7.549, 5.927, 10.711], [1.549, 5.663, 3.21], [6.83, 3.686, 2.645], [3.934, 6.943, 9.274], [0.889, 6.519, 7.308], [7.412, 4.645, 5.914], [10.034, 10.279, 8.458], [8.557, 3.637, 8.824], [7.326, 9.25, 7.95], [5.645, 5.95, 4.572], [0.613, 7.569, 4.678], [8.642, 7.385, 2.542], [1.872, 0.345, 8.702], [1.386, 8.389, 2.136], [8.158, 10.48, 3.773], [1.499, 9.427, 6.713], [0.731, 10.38, 3.967], [2.067, 3.178, 5.16], [10.683, 5.465, 1.12], [7.424, 1.436, 1.902], [5.857, 10.441, 5.773], [1.368, 8.35, 9.215], [9.958, 9.726, 1.592], [3.192, 8.269, 4.693], [3.291, 1.086, 6.487], [6.017, 8.424, 3.34], [2.127, 3.51, 10.586], [8.102, 7.147, 5.471], [5.431, 7.848, 6.138], [1.672, 0.322, 1.161], [3.661, 1.804, 9.319], [3.23, 5.32, 6.395], [3.798, 6.921, 2.785], [5.469, 1.685, 4.047], [0.934, 3.226, 2.446], [2.38, 6.071, 0.651], [0.208, 1.232, 6.059], [8.509, 0.449, 6.523], [4.616, 1.891, 1.217], [9.33, 4.455, 3.35], [3.668, 3.988, 3.044], [9.551, 7.765, 7.851], [4.768, 5.036, 0.84], [5.62, 7.844, 0.468], [4.26, 10.026, 1.791], [0.138, 5.344, 9.442], [9.277, 3.241, 0.936], [9.695, 9.233, 5.605], [4.419, 9.797, 8.073]], "Sc": [[10.051, 6.86, 6.088], [8.045, 8.533, 4.056], [10.312, 7.604, 1.503], [6.923, 1.239, 5.493], [5.551, 5.965, 9.819], [6.871, 3.987, 7.876], [4.257, 3.271, 10.614], [9.149, 4.715, 10.425], [9.749, 0.634, 4.659], [1.376, 4.678, 6.644], [0.092, 2.016, 1.061]]}}, "structure_relaxed_by_dft": {"cubic_cell_side_angstrom": 10.841, "positions_angstrom": {"Al": [[3.363, 0.703, 1.66], [8.471, 10.82, 2.037], [0.734, 10.076, 2.222], [2.04, 7.345, 3.534], [0.035, 7.097, 8.901], [4.768, 7.47, 4.296], [8.834, 4.122, 5.025], [5.804, 9.131, 1.691], [2.331, 2.944, 3.44], [5.923, 2.176, 2.415], [0.122, 4.76, 2.719], [8.51, 2.817, 2.545], [1.208, 5.028, 10.789], [3.363, 5.399, 2.005], [0.876, 9.815, 8.344], [0.595, 9.209, 5.254], [8.943, 9.58, 7.231], [6.651, 6.359, 6.12], [1.838, 2.126, 9.355], [3.579, 0.485, 8.133], [5.818, 9.313, 7.086], [1.764, 1.909, 6.321]], "La": [[7.881, 8.36, 10.066], [3.064, 7.516, 7.243], [9.784, 1.831, 8.011], [6.686, 5.894, 2.171], [3.937, 10.611, 4.625], [3.138, 8.189, 0.144], [4.709, 3.85, 5.276]], "O": [[10.227, 4.783, 5.894], [8.544, 2.404, 4.583], [9.808, 1.263, 2.553], [6.095, 2.5, 6.753], [6.438, 6.033, 7.883], [0.168, 1.883, 9.949], [5.483, 4.022, 9.324], [7.32, 9.779, 1.113], [2.879, 1.299, 3.249], [9.937, 7.519, 10.451], [1.439, 2.928, 7.763], [7.537, 5.923, 10.715], [1.562, 5.658, 3.198], [6.83, 3.693, 2.652], [3.946, 6.962, 9.272], [0.878, 6.525, 7.303], [7.399, 4.645, 5.902], [10.029, 10.278, 8.468], [8.56, 3.655, 8.816], [7.323, 9.244, 7.945], [5.625, 5.937, 4.578], [0.603, 7.561, 4.655], [8.636, 7.38, 2.549], [1.88, 0.343, 8.705], [1.392, 8.387, 2.126], [8.16, 10.48, 3.778], [1.477, 9.412, 6.721], [0.726, 10.369, 3.958], [2.062, 3.191, 5.155], [10.693, 5.456, 1.122], [7.429, 1.44, 1.904], [5.881, 10.42, 5.759], [1.355, 8.347, 9.232], [9.957, 9.725, 1.589], [3.182, 8.268, 4.692], [3.292, 1.089, 6.477], [6.009, 8.414, 3.34], [2.116, 3.493, 10.598], [8.086, 7.158, 5.481], [5.417, 7.838, 6.131], [1.681, 0.327, 1.158], [3.666, 1.808, 9.312], [3.224, 5.312, 6.417], [3.8, 6.921, 2.783], [5.477, 1.678, 4.045], [0.938, 3.219, 2.443], [2.383, 6.069, 0.644], [0.212, 1.244, 6.051], [8.517, 0.442, 6.519], [4.615, 1.891, 1.221], [9.334, 4.449, 3.339], [3.675, 3.983, 3.037], [9.541, 7.766, 7.864], [4.76, 5.039, 0.833], [5.622, 7.846, 0.473], [4.265, 10.027, 1.8], [0.157, 5.338, 9.43], [9.274, 3.244, 0.928], [9.694, 9.217, 5.611], [4.412, 9.79, 8.056]], "Sc": [[10.04, 6.872, 6.088], [8.029, 8.538, 4.061], [10.307, 7.59, 1.516], [6.932, 1.238, 5.49], [5.55, 5.959, 9.821], [6.867, 3.991, 7.879], [4.254, 3.274, 10.61], [9.15, 4.731, 10.418], [9.759, 0.641, 4.657], [1.363, 4.684, 6.643], [0.086, 2.016, 1.05]]}}, "run_times": ["melt and quench on the learned potential PET-MAD-S 1.6 (with VASP's single points, to correct its pressure), 6 runs (100 atoms): 4,885 to 7,378 s each on 4 vCPUs (AMD EPYC).", "r²SCAN+rVV10 relaxation in VASP, 6 runs (100 atoms): 449 to 1,501 s each on 16 vCPUs (AMD EPYC).", "r²SCAN response to a field in VASP, 4 runs (100 atoms): 1,866 to 3,289 s each on 16 vCPUs (AMD EPYC, Intel Xeon).", "r²SCAN+rVV10 force constants in VASP, 4 runs (100 atoms): 665 to 1,158 s each on 16 vCPUs (AMD EPYC, Intel Xeon).", "r²SCAN+rVV10 elastic constants in VASP, 6 runs (100 atoms): 1,132 to 1,571 s each on 16 vCPUs (AMD EPYC, Intel Xeon).", "HSE06 levels in VASP, 4 runs (100 atoms): 176 to 340 s each on 16 vCPUs (AMD EPYC, Intel Xeon).", "r²SCAN optical spectrum in VASP, 4 runs (100 atoms): 724 to 946 s each on 16 vCPUs (AMD EPYC, Intel Xeon)."]}